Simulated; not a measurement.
{"formula": "Ba2Ti6O11N2", "space_group": "Cm", "property": "piezoelectric response", "method": {"name": "r²SCAN, from the Berry phases and stresses of strained cells, the Born charges and the vibrations at Γ, at 0 K", "program": "dft", "known_error": "In our tests of r²SCAN on three crystals like wurtzite, d₃₃ was 2 to 20% from the measured one, and a soft crystal's coefficients, or those whose electrons' and atoms' parts largely cancel, can be much further off."}, "notes": ["The coefficients are the independent ones of one domain, in Voigt's notation, with x along a and y in the plane of a and b. e is for a held strain, and d for a free crystal. Both change sign in the inverted crystal.", "The remaining notes are on the crystal's structure and ground state.", "The gap in r²SCAN is typically 20 to 30% too narrow, by our tests."], "structure": {"cell": {"a": 15.221, "b": 3.918, "c": 9.153, "beta": 98.54}, "sites": [["Ba", "2a", 0, 0, 0], ["Ba", "2a", 0.1007, 0, 0.5428], ["Ti", "2a", 0.3035, 0, 0.9874], ["Ti", "2a", 0.3852, 0, 0.3248], ["Ti", "2a", 0.4328, 0, 0.6761], ["Ti", "2a", 0.6764, 0, 0.8675], ["Ti", "2a", 0.7252, 0, 0.1939], ["Ti", "2a", 0.7892, 0, 0.532], ["O", "2a", 0.2544, 0, 0.1976], ["O", "2a", 0.3127, 0, 0.5251], ["O", "2a", 0.3874, 0, 0.8526], ["O", "2a", 0.427, 0, 0.1545], ["O", "2a", 0.4799, 0, 0.4708], ["O", "2a", 0.5491, 0, 0.7625], ["O", "2a", 0.6231, 0, 0.0645], ["O", "2a", 0.687, 0, 0.3836], ["O", "2a", 0.7191, 0, 0.6717], ["O", "2a", 0.8534, 0, 0.3375], ["O", "2a", 0.9146, 0, 0.6504], ["N", "2a", 0.19, 0, 0.8693], ["N", "2a", 0.79, 0, 0.0114]], "relaxed_in": "r²SCAN", "starting_structure": "a calculated one from the Materials Project"}, "values": {"largest_longitudinal_e_C_per_m2": 0.74, "largest_longitudinal_d_pC_per_N": 3.1, "largest_shear_d_pC_per_N": 7.2, "size_of_hydrostatic_d_pC_per_N": 3.2, "largest_longitudinal_g_mV_m_per_N": 9.9, "largest_thickness_coupling_k2_percent": 0.4, "largest_shear_thickness_coupling_k2_percent": 0.7, "largest_clamped_film_e31f_C_per_m2": 0.51, "largest_harvesting_figure_GPa": 0.58, "e_C_per_m2": {"e11": 0.1, "e12": 0.08, "e13": -0.18, "e15": 0.18, "e24": 0.63, "e26": 0.05, "e31": 0.47, "e32": 0.36, "e33": 0.46, "e35": 0.01}, "d_pC_per_N": {"d11": 0.8, "d12": 0.3, "d13": -1.2, "d15": 3.6, "d24": 7.2, "d26": -0.3, "d31": 2.1, "d32": 0.1, "d33": 1.0, "d35": -0.3}, "elastic_constants_GPa": {"C11": 182, "C12": 111, "C13": 83.7, "C22": 311, "C23": 92.7, "C33": 278, "C44": 87.4, "C55": 52.4, "C66": 84.4, "C15": 5.8, "C25": 2.7, "C35": 13.0, "C46": 9.9}}, "ground_state": {"method": "r²SCAN", "program": "dft", "energy_above_hull_meV_per_atom": 17, "magnetic_order": "none"}, "notes_on_the_results": {"notes": ["The longitudinal e is largest in size along (x, y, z) = (0.00, 0.73, 0.68), at +0.74 C/m². Of that, −0.05 comes from the electrons with the atoms held, and +0.79 from the atoms' shifts.", "A plate's most nearly longitudinal thickness vibration has a coupling k² of up to 0.4%, with the plate's normal along (x, y, z) = (−0.38, 0.54, 0.75). Along it, the static permittivity with the cell held is 45.0, and the stiffness against stretching is 244 GPa. A shear thickness vibration's k² is up to 0.7%, with the normal along (x, y, z) = (−0.63, 0.76, 0.15). Its motion is along (x, y, z) = (0.31, 0.10, 0.95), with an e of 0.44 C/m² in size and a stiffness at zero field of 75.6 GPa. The static permittivity along that normal is 44.1.", "In a film that its substrate holds in the plane, the transverse coefficient e₃₁,f, which is the charge on its faces for a stretch in the plane, is up to 0.51 C/m² in size, with the film's normal along (x, y, z) = (0.23, 0.84, 0.50). With that normal, e₃₁,f is −0.51 C/m² for a stretch along (x, y, z) = (0.03, −0.52, 0.86), against +0.05 for one across that. Of the −0.51, +0.02 comes from the electrons with the atoms held, and −0.53 from the atoms' shifts, to which the vibration at 212 cm⁻¹ (61% Ti and 33% O, by kinetic energy) gives −0.36. The harvesting figure e₃₁,f²/ε is up to 0.58 GPa, with the normal along (x, y, z) = (0.66, 0.66, 0.36), where e₃₁,f is 0.46 C/m² in size and the film's relative permittivity is 42.1.", "In size, the largest longitudinal d is 3.1 pC/N, along (x, y, z) = (−0.21, 0.74, 0.63). The largest voltage coefficient g of a plate with electrodes on its faces, which is d over the free crystal's permittivity, both along its normal, is 9.9 mV m/N, along (x, y, z) = (0.92, 0.00, 0.39). The largest shear coefficient of any cut is 7.2 pC/N in size, with the field along b, and the shear in a plane that contains the field. The hydrostatic coefficient, which is the polarisation that an equal pressure on all sides gives, is 3.2 pC/N in size."]}, "run_times": {"this_property": ["r²SCAN DFPT Γ-point phonons, permittivity and Born charges with their ground state (21 atoms, 60 k-points, further k-points of its own for the field's response): 3.6 min on 16 vCPUs (Intel Xeon).", "r²SCAN single point with Berry-phase polarisation, 9 runs (21 atoms, 147 k-points): 21 to 57 s each on 16 vCPUs (Intel Xeon), summing to 5.3 min.", "Together these used 2.4 vCPU-hours."]}}